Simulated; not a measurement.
{"formula": "VCrAl", "space_group": "I4mm", "property": "magnetic ground state among collinear orders", "method": {"name": "r²SCAN", "program": "dft", "known_error": "On insulators without a U in our tests, it told rightly whether a magnet has a net moment or is an antiferromagnet in 124 of 135, missed measured ordered moments by 0.4 μB on average, and gave an order to 9 of 22 that really have none. Its competing phases and elements may have used any of our builds. Put on one zero, their energies agreed within 0.13 meV per atom in nine of ten, but about one magnetic run in fifty ended in another state."}, "notes": ["The moments are spins alone, and a site's is that within a sphere whose radius is about 0.4 of its atom's shortest bond.", "r²SCAN puts the magnetic metals Cr, Fe and Co too low in energy beside many of their compounds, so one that has been made can seem unstable, most of all where that element is among its competing phases."], "caution": "Some of these results are doubtful; see the notes after them.", "structure": {"cell": {"a": 3.125, "c": 8.598}, "sites": [["V", "2a", 0, 0, 0], ["Cr", "2a", 0, 0, 0.358], ["Al", "2a", 0, 0, 0.6826]], "relaxed_in": "r²SCAN", "starting_structure": "a calculated one from the Open Quantum Materials Database"}, "values": {"magnetic_order": "ferrimagnetic", "kind_of_order_is_decided_in_this_method": true, "net_moment_μB_per_formula_unit": 0.0, "site_moments_μB": {"V": 1.78, "Cr": -2.07, "Al": 0.05}, "list_of_orders": [{"order": "the ground state's order (spins opposed in all of the Cr–V pairs at 2.52 Å and all at 3.08 Å)", "energy_meV_per_magnetic_atom": 0}, {"order": "spins opposed in all of the Cr–V pairs at 2.52 Å and none at 3.08 Å", "energy_meV_per_magnetic_atom": 65}, {"order": "spins opposed in half of the Cr–V pairs at 2.52 Å and all at 3.08 Å (0.5 μB on V and 1.0 μB on Cr)", "energy_meV_per_magnetic_atom": 197}, {"order": "no moments", "energy_meV_per_magnetic_atom": 207}]}, "ground_state": {"method": "r²SCAN", "program": "dft", "energy_above_hull_meV_per_atom": 24}, "notes_on_the_results": {"notes": ["By their coarse meshes of k-points, the list's energies can be several meV off.", "Spins are opposed in all of the Cr–V pairs at 2.52 Å and in all at 3.08 Å.", "This is the lowest state found from 16 collinear starts. The list's distances and energies, per V or Cr atom, are from rougher runs with fewer k-points, on the structure relaxed from parallel spins. Some spins of a parallel start turned over by themselves, so there is no relaxed parallel state to compare with. In the list, the states at +65, +197 and +207 are metals.", "Calculated moments can open a gap as narrow as this crystal's in one that is really a metal, as r²SCAN's do in TaSe₂, though a real gap may also be wider."]}}